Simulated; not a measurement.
{"formula": "Ba2Pd2In3", "space_group": "C2/m", "property": "electric field gradients and quadrupole couplings", "method": {"name": "r²SCAN", "program": "our DFT code", "known_error": "In our tests on 74 crystals, 83 quadrupole couplings of various elements lay typically 10% from the measured ones, and within 25% four times in five, though small ones can be far off."}, "notes": ["The gradients are for atoms at rest. Vzz is the tensor's principal value of largest size. A coupling is the size of eQVzz/h, for the isotope's tabulated quadrupole moment Q (Stone, IAEA, INDC(NDS)-0833, 2021). A site's number counts its element's sites in the structure's order.", "Spin–orbit coupling is left out, which can move the gradients at and beside In. In our tests it moved some heavy elements' by next to nothing, and Bi's in Bi₂Se₃ by over half.", "The gradient at Pd is what is left of large parts that cancel. In our repeats of gradients over 0.3 × 10²¹ V/m² that passed our other checks, our DFT code's and VASP's sizes differed by over a quarter at 3 of 36 sites of Pd and 12 of 55 of Pt."], "caution": "Some of these results are doubtful; see the notes after them.", "values": {"sites": {"Ba": {"Vzz_1e21_V_per_m2": -15.0, "asymmetry": 0.53, "isotope": "137Ba", "quadrupole_coupling_size_MHz": 85.5, "highest_NQR_line_MHz": 44.7}, "Pd": {"Vzz_1e21_V_per_m2": 7.88, "asymmetry": 0.32, "isotope": "105Pd", "quadrupole_coupling_size_MHz": 126, "highest_NQR_line_MHz": 37.0}, "In1": {"Vzz_1e21_V_per_m2": 13.5, "asymmetry": 0.88, "Vzz_axis": "at 78° to its shortest bond (to Pd)", "isotope": "115In", "quadrupole_coupling_size_MHz": 251, "highest_NQR_line_MHz": 39.1}, "In2": {"Vzz_1e21_V_per_m2": 6.16, "asymmetry": 0.75, "Vzz_axis": "at 75° to its shortest bond (to Pd)", "isotope": "115In", "quadrupole_coupling_size_MHz": 115, "highest_NQR_line_MHz": 18.2}}}, "structure": {"cell": {"a": 12.033, "b": 4.495, "c": 8.246, "beta": 120.17}, "sites": [["Ba", "4i", 0.3647, 0, 0.2331], ["Pd", "4i", 0.3724, 0, 0.7958], ["In", "2a", 0, 0, 0], ["In", "4i", 0.1497, 0, 0.4371]], "relaxed_in": "r²SCAN", "starting_structure": "a calculated one from the Alexandria database"}, "ground_state": {"method": "r²SCAN", "program": "our DFT code", "energy_above_hull_meV_per_atom": 34, "magnetic_order": "none"}, "notes_on_the_results": {"notes": ["By Löwdin's projections, In1's p orbital along the axis of Vzz holds 0.65 electrons, and the two across it 0.79 each on average; In2's p orbital along the axis of Vzz holds 0.67 electrons, and the two across it 0.71 each on average. These counts move charge from anions to cations, so they compare only between sites with like neighbours, and to about 0.03 electron. In our tests an imbalance of under 0.2 electron followed the gradient poorly.", "At Ba and Pd, a coarser mesh of k-points may change the gradient by up to a quarter, or by 0.04 × 10²¹ V/m² where it is small.", "Where the asymmetry is near 1, Vzz's sign and axis say little."]}, "run_times": {"this_property": ["Our DFT code, r²SCAN single point with electric field gradients, 2 runs (7 atoms): 15 s (960 k-points) and 28 s (2,160 k-points) on 16 vCPUs (AMD EPYC).", "Our DFT code, r²SCAN single point (7 atoms, 450 k-points): 43 s on 4 vCPUs (AMD EPYC).", "Together these used 14 vCPU-minutes."]}}